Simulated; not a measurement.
{"formula": "BaPdZnSb2", "space_group": "P4/nmm", "property": "Bader charges", "method": {"name": "r²SCAN+rVV10, with Bader's analysis of the density", "program": "our DFT code", "known_error": "In our tests on over 100 crystals, our DFT code's and VASP's mean charges of an element differed by 0.01 e in the median, and by about 0.3 e at most, in perchlorates, where our DFT code's match a calculation with all the electrons."}, "notes": ["Sites are numbered by element in the order of the structure's list, and are given only where an element's atoms differ by 0.05 e or more.", "A Bader charge is not an oxidation state: in a salt it's usually smaller, and in an alloy it also counts how the atoms share the space.", "Our own script averages the atoms' charges, and gives any maximum of the density on a bond between two like atoms of a non-metal or metalloid to those atoms.", "Electrons between the atoms, as in an electride, count as an atom's unless the density has a maximum there.", "The values leave out spin–orbit coupling."], "structure": {"origin_choice": 2, "cell": {"a": 4.784, "c": 10.863}, "sites": [["Ba", "2c", 0.25, 0.25, 0.2527], ["Pd", "2c", 0.25, 0.25, 0.6191], ["Zn", "2a", 0.75, 0.25, 0], ["Sb", "2b", 0.75, 0.25, 0.5], ["Sb", "2c", 0.25, 0.25, 0.8698]], "relaxed_in": "r²SCAN+rVV10", "starting_structure": "a calculated one from the Open Quantum Materials Database"}, "values": {"mean_charges_e": {"Ba": 1.29, "Pd": -0.67, "Zn": 0.16, "Sb": -0.39}, "charges_of_unlike_sites_e": {"Sb1": -0.04, "Sb2": -0.74}, "mean_basin_volumes_Å3": {"Ba": 26.5, "Pd": 22.1, "Zn": 18.0, "Sb": 28.8}}, "ground_state": {"method": "r²SCAN+rVV10", "program": "our DFT code", "energy_above_hull_meV_per_atom": 14, "magnetic_order": "none"}, "run_times": {"this_property": ["Our DFT code, r²SCAN+rVV10 single point with Bader charges (10 atoms, 384 k-points): 42 s on 4 vCPUs (AMD EPYC)."]}}